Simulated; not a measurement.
{"formula": "Sr4Mn3Ge3O15", "space_group": "P6_3/m", "property": "magnetic ground state among collinear orders", "method": {"name": "r²SCAN", "program": "dft", "known_error": "On oxides and halides that come out as metals without a U in our tests, it told rightly whether a magnet has a net moment or is an antiferromagnet in 25 of 44, and gave moments to 32 of 38 that have no magnetic order. Its competing phases and elements may have used any of our builds. Put on one zero, their energies agreed within 0.13 meV per atom in nine of ten, but about one magnetic run in fifty ended in another state."}, "notes": ["The moments are spins alone, and a site's is that within a sphere whose radius is about 0.4 of its atom's shortest bond.", "A label such as O3 counts that element's sites, in the structure's order.", "The polarisation is averaged over about 0.1 eV.", "Without a U, r²SCAN can turn an insulating oxide or halide with moments into a metal.", "r²SCAN can give a metal moments that are too large, or that the real one lacks, and can choose the wrong order."], "caution": "Some of these results are doubtful; see the notes after them.", "values": {"magnetic_order": "ferromagnetic", "kind_of_order_is_decided_in_this_method": true, "net_moment_μB_per_formula_unit": 11.0, "magnetisation_T": 0.38, "site_moments_μB": {"Mn": 3.08, "O3": 0.03}, "spin_polarisation_at_fermi_level_percent": 100, "whole_band_gap_of_the_insulating_spin_eV": 3.72, "list_of_orders": [{"order": "parallel spins", "energy_meV_per_magnetic_atom": 0}, {"order": "spins opposed in none of the Mn–Mn pairs at 3.03 Å and 1/3 at 5.64 Å", "energy_meV_per_magnetic_atom": 8.1}, {"order": "spins opposed in none of the Mn–Mn pairs at 3.03 Å and 2/3 at 5.64 Å", "energy_meV_per_magnetic_atom": 15.1}, {"order": "spins opposed in half of the Mn–Mn pairs at 3.03 Å and none at 5.64 Å", "energy_meV_per_magnetic_atom": 39}, {"order": "spins opposed in all of the Mn–Mn pairs at 3.03 Å and 2/3 at 5.64 Å", "energy_meV_per_magnetic_atom": 64}]}, "structure": {"cell": {"a": 11.273, "c": 6.064}, "sites": [["Sr", "2c", "1/3", "2/3", 0.25], ["Sr", "6h", 0.1147, 0.2782, 0.25], ["Mn", "6g", 0.5, 0, 0], ["Ge", "6h", 0.4081, 0.2225, 0.25], ["O", "6h", 0.0723, 0.6168, 0.25], ["O", "6h", 0.2274, 0.1376, 0.25], ["O", "6h", 0.434, 0.0799, 0.25], ["O", "12i", 0.1615, 0.4761, 0.5057]], "relaxed_in": "r²SCAN", "starting_structure": "a measured one from the Crystallography Open Database"}, "ground_state": {"method": "r²SCAN", "program": "dft", "energy_above_hull_meV_per_atom": 0}, "notes_on_the_results": {"notes": ["By their coarse meshes of k-points, the list's energies can be several meV off.", "This is the lowest state found from eight collinear starts. The list's distances and energies, per Mn, are from rougher runs with fewer k-points, on the structure relaxed from parallel spins. With the full k-points, and relaxed only where that promised a gain, the best other state lies 8.4 meV per Mn higher. The list leaves out further states, from +39 up.", "The ground state's Fermi level lies about 0.5 eV above a gap of about 0.9 eV, with 4 electrons between them for every 50 atoms, and about 0.3 eV below a gap of about 0.7 eV, with 2 holes between them for every 50 atoms. It is a half-metal, with its gap in the minority spin."]}}